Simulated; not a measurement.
{"formula": "Ba2Cu3P4", "space_group": "Ibam", "property": "orbital make-up of the electronic states", "method": {"name": "r²SCAN, with Löwdin's projections of the states", "program": "our DFT code", "known_error": "In our tests on 61 crystals, our DFT code and VASP agreed within 0.05 eV on a centre and 1 point on a share nine times in ten, but another choice of orbitals often changes a share by 10 to 60% of itself, and typically moves a centre by 0.1 eV, or by 0.3 for an early metal's d and 0.7 for a metal's p."}, "notes": ["Our DFT code projects the states on free atoms' orbitals, made orthogonal by Löwdin's method, and our own script averages over energy, so counts and shares are approximate.", "A shell's centre is the mean energy of the middle 80% of its filled states, over all its element's atoms, and its marks are the means around their 10% and 90% points. Its count includes its share of the bonds, so a formally empty shell has one too.", "Energies are from the Fermi level, and states are counted down to −12 eV, or −17 for Ba 5p and P 3p. A shell may have gaps between its marks, so its centre is a mean and needn't be a level. Weight in a distant band can pull a mark far out, and the centre too.", "Densities of states are of both spins, and are converged to about 5%, except beside narrow peaks and in dips. Those at the Fermi level are averaged over about 0.1 eV, so beside a steep edge they take in its tail.", "The rest of the states lies in shells that aren't named, such as most elements' outer s, or in no orbital, as between the atoms. Most metals' empty p shells aren't projected on, so their neighbours' counts and shares take in part of that weight.", "The empty d shell of Ba is projected on for the shares, and not for the counts.", "The d shell of Ba is wide enough to take in part of the neighbours' states, so its weight at the Fermi level can be too high.", "These states are calculated without spin–orbit coupling, which would split Ba 5p."], "values": {"filled_shells": {"Ba 5p": {"electrons_per_atom": 6.0, "centre_eV": -13.33, "lower_mark_eV": -14.1, "upper_mark_eV": -11.4}, "Cu 3d": {"electrons_per_atom": 9.7, "centre_eV": -3.2, "lower_mark_eV": -4.5, "upper_mark_eV": -1.9}, "P 3p": {"electrons_per_atom": 4.2, "centre_eV": -3.52, "lower_mark_eV": -7.4, "upper_mark_eV": -0.9}}, "states_at_the_fermi_level_per_eV_per_atom": 0.28, "mean_states_per_eV_per_atom_in_ranges_from_the_fermi_level": {"−1.5 to 0 eV": 0.41, "−0.3 to 0 eV": 0.29, "0 to 0.3 eV": 0.2, "0 to 1.5 eV": 0.19}, "shares_at_the_fermi_level_percent": {"P 3p": 59, "Cu 3d": 20, "Ba 5d": 10, "the rest": 11}, "states_at_the_fermi_level_per_eV_per_atom_of_its_element": {"Ba 5d": 0.12, "Cu 3d": 0.17, "P 3p": 0.38}}, "structure": {"cell": {"a": 9.341, "b": 12.358, "c": 6.193}, "sites": [["Ba", "8j", 0.202, 0.3911, 0], ["Cu", "4a", 0, 0, 0.25], ["Cu", "8g", 0, 0.2187, 0.25], ["P", "8j", 0.1324, 0.1215, 0], ["P", "8j", 0.1329, 0.6613, 0]], "relaxed_in": "r²SCAN", "starting_structure": "a calculated one from the Materials Project"}, "ground_state": {"method": "r²SCAN", "program": "our DFT code", "energy_above_hull_meV_per_atom": 0, "magnetic_order": "none"}, "notes_on_the_results": {"notes": ["Within 1.5 eV of the Fermi level the density of states, per eV and atom and averaged over about 0.1 eV, is highest (0.61) at −1.35 eV. Within 1.5 eV of the Fermi level it is lowest (0.063) at +0.75 eV."]}, "run_times": {"this_property": ["Our DFT code, r²SCAN single point with density of states, 2 runs (18 atoms, 7×7×7 k-mesh, 13×13×13 k-mesh for the density of states): 95 s to 1.7 min each on 16 vCPUs (AMD EPYC).", "Of these, the runs added for the analysis of the shells (methods run: r²SCAN) used 27 vCPU-minutes.", "Of these, the runs added for the analysis of the Fermi level (methods run: r²SCAN) used 25 vCPU-minutes.", "A calculation may also rest on runs that weren't added for it."]}}